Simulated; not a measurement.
{"formula": "US2I2", "space_group": "C2/m", "property": "altermagnetism and spin splitting", "method": {"name": "r²SCAN+rVV10", "program": "dft", "known_error": "Its classing of a given order agreed with a second analysis for all 137 antiferromagnets in our tests, so it is as sure as the calculated order and structure."}, "notes": ["These values belong to the calculated collinear order, which may well not be the real one, and another order would have others.", "In the calculated order, spins are opposed in all of the U–U pairs at 3.67 Å and in none at 4.71 Å. The real crystal's pattern can be another.", "The values leave out spin–orbit coupling.", "The remaining notes are on the crystal's structure and ground state.", "A partly filled 5f shell has several states in r²SCAN, and a calculation can end in one that is up to 0.1 eV per atom above the lowest, with another gap and another ranking of the magnetic orders.", "The moments on uranium are the spins alone, without the orbital moment, which opposes the spin and is usually as large or larger. The real moments on uranium, and their order, may be quite different, or they may vanish.", "r²SCAN puts the filled 5f levels of uranium too high and the empty ones too low, so the real gap may be much wider than r²SCAN's, as it was by 1.5 to 2 eV in our tests of three dioxides.", "r²SCAN+rVV10 can choose the wrong magnetic order, or give one to a crystal that really has none."], "caution": "The crystal's structure or ground state is in some doubt; see the notes after the results.", "values": {"is_altermagnet": false, "largest_spin_moment_within_a_sphere_μB": 1.95}, "structure": {"cell": {"a": 7.605, "b": 12.923, "c": 7.604, "beta": 111.11}, "sites": [["U", "4g", 0, 0.1422, 0], ["S", "4i", 0.1219, 0, 0.2895], ["S", "4i", 0.2884, 0, 0.1272], ["I", "8j", 0.2422, 0.1894, 0.7465]], "relaxed_in": "r²SCAN+rVV10", "starting_structure": "a calculated one, made by putting other elements into a structure from the Materials Project or the Crystallography Open Database and relaxing it with the learned potential PET-OMat"}, "ground_state": {"method": "r²SCAN+rVV10", "program": "dft", "energy_above_hull_meV_per_atom": 0, "magnetic_order": "antiferromagnetic"}, "notes_on_the_results": {"notes": ["It isn't an altermagnet, since a translation takes one spin's atoms to the other's, which makes the two spins' bands the same at every k-point. None of the orders that were searched is one.", "The remaining notes are on the crystal's structure and ground state.", "Against the structure on which the magnetic orders were first compared, the lowest one's relaxation strains the crystal by up to 2.0% and shifts atoms by up to 0.08 Å."]}}